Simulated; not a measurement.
{"film": "amorphous Ta₂O₅", "guest": "Sc", "method": "Plane-wave PAW DFT in our DFT code, at Γ, in fixed periodic cells with one added atom of the guest. Many starts were proposed by a learned potential, and r²SCAN found every structure here, with a cutoff of 330 eV, coarse grids and a held total spin. Energies are single points at those structures, with a free spin and the program's search for lower electronic states, in r²SCAN, r²SCAN+rVV10 and PBEsol at 570 eV, and in HSE06 and DD-PBE0 at 510 eV. (The cutoffs are smooth, and the program's warnings quote their upper ends, 10% higher.) Another method may prefer another site, spin or path than r²SCAN's. DD-PBE0 is PBE0 with 1/ε∞ of exact exchange, here 0.23. A full shell with a wide gap was tested for a magnetic state only in r²SCAN. There is no spin–orbit coupling, and no thermal or zero-point term. A cell's highest filled and lowest empty Kohn–Sham levels are given where they lie at the guest, shifted for its images, which can put them outside the gap.", "cells": "The film is modelled by 6 periodic cells, with no surface, which were chosen from 8 for a low energy and a wide gap. First the learned potential PET-MAD-S 1.6 quenched them from the melt at a median rate of about 70 K/ps, with springs to keep hot anions from pairing. r²SCAN, in an earlier build of our DFT code, then aged each by keeping whichever of over 100 local disturbances lowered it, and r²SCAN+rVV10 relaxed it to zero stress. This record uses 3 of them.", "check_against_measurements": "We found no measured energy of solution or charge level to check these against. Ten ions' bonds in silica, two silicate glasses and As₂Se₃ were a mean of 3.7% from those in X-ray absorption, and mostly too long, which missed our mark of 3%. The measured ions have compensating charges nearby, which these lack, and six are in a glass of another composition.", "known_errors": "Cells scatter by a median 0.14 eV, and in 10 trials another seed's first search moved the stablest energy by a mean of 0.15 eV (each about 6% of a typical one), and at worst by 0.65 eV. In cells four times as large, 9 energies at charge +1 moved by a mean of 0.02 eV (about 1%), 16 at +2 by 0.10 eV (2%), and 10 at higher charges by 0.25 eV (5%), and at worst by 0.53 eV. About a tenth of charged sites have a potential that is centred away from the guest, and can be further off. VASP's r²SCAN, at the same structures, differed from 21 energies of solution by a mean of 0.04 eV (1.5%). A search twice as hard found a site over 0.1 eV lower for 16 of 81 charges, and ended that much higher for 3. Real films have rarer and deeper sites, and other defects, than a few small cells do, and their density may differ.", "film_alone": {"atoms_in_a_cell": {"O": 75, "Ta": 30}, "density_g_per_cm3": 7.82, "r²SCAN_permittivity_at_Γ_as_a_median_of_three_cells": {"static": 22.33, "optical": 4.35}, "gap_at_Γ_eV": {"r²SCAN": 3.74, "r²SCAN+rVV10": 3.73, "PBEsol": 3.27, "HSE06": 4.81, "DD-PBE0": 5.39}}, "definitions": "An energy of solution is that of moving one atom from its own crystal (hcp Sc, relaxed in each semilocal method on a dense mesh), or from the vacuum, to the lowest site found in a cell. Any electrons go to or from the middle of that method's gap. A real contact sets another Fermi level, and each eV higher adds the charge × 1 eV, so a negative energy needn't mean that the metal dissolves. A charge is the whole cell's, and needn't be the guest's oxidation state. Its images are corrected by Kumagai and Oba's scheme. Charges from 0 to +3 were tried. A learned potential relaxed over 100 starts in a cell, in its voids and its bonds, and at each charge r²SCAN relaxed the lowest few and some others. In cell 1 r²SCAN also started from low sites found there for Au, Sn and Ti. In cell 2 r²SCAN also started from low sites found there for In, Ru and V. In cell 3 r²SCAN also started from low sites found there for W, Ru and Ir. The guest replaces no atom, so a slow reaction with the film could end lower. A charge has values only if r²SCAN leaves no loose electron, hole or spin in the film in at least half of the cells, though the film's own bonds may take up or give a pair of electrons. A level under 0 or over the gap lies in a band. Two of the film's atoms count as bonded up to 0.33 Å over their covalent radii's sum, unless both are Si, Ge, B or P and they share two or more N, O or C neighbours. A bond is listed as broken or made only if their distance also changes by over 0.5 Å, and a metal's contacts with metals, Si or Ge aren't listed.", "stablest_charge_at_mid-gap": {"r²SCAN": "+3", "r²SCAN+rVV10": "+3", "PBEsol": "+3", "HSE06": "+3", "DD-PBE0": "+3"}, "its_mean_energy_of_solution_eV": {"from_its_crystal": {"r²SCAN": -7.13, "r²SCAN+rVV10": -7.32, "PBEsol": -6.68}, "from_the_free_atom": {"r²SCAN": -11.14, "r²SCAN+rVV10": -11.51, "PBEsol": -11.22, "HSE06": -11.27, "DD-PBE0": -11.23}}, "references'_moments_μB": {"the_free_atom": 1.0, "an_atom_of_its_crystal": {"r²SCAN": 0.7, "r²SCAN+rVV10": 0.7, "PBEsol": 0.0}}, "methods_agree_on": {"the_sign_from_its_crystal": true, "the_sign_from_the_free_atom": true}, "by_charge": {"+3": {"mean_from_its_crystal_eV": {"r²SCAN": -7.13, "r²SCAN+rVV10": -7.32, "PBEsol": -6.68}, "mean_from_the_free_atom_eV": {"r²SCAN": -11.14, "r²SCAN+rVV10": -11.51, "PBEsol": -11.22, "HSE06": -11.27, "DD-PBE0": -11.23}, "r²SCAN_lowest_sites": {"cell 1": {"from_its_crystal_eV": -6.73, "charge_correction_in_that_eV": 0.77, "film's_bonds_changed": "none", "neighbours_Å": "O 1.99, O 2.08, O 2.09, O 2.13, O 2.21, O 2.27", "guest's_Bader_charge_e": 2.14, "cell's_moment_μB": 0, "atoms_within_3.6_Å_of_the_guest_xyz": "O 0.61 1.49 1.18; O -0.52 -0.60 1.92; O -1.01 -1.32 -1.26; O 1.30 -1.67 -0.21; O 1.21 1.37 -1.25; O -1.25 1.74 -0.75; Ta 0.67 -2.12 -2.01; Ta 0.38 2.99 -0.17; Ta 0.60 0.82 2.98; O 1.35 -0.71 -2.89; Ta -2.47 -1.12 2.27; O -2.62 0.80 2.25"}, "cell 2": {"from_its_crystal_eV": -7.45, "charge_correction_in_that_eV": 0.61, "film's_bonds_changed": {"broken": {"Ta–O": 7}, "made": {"Ta–O": 9}}, "neighbours_Å": "O 2.13, O 2.15, O 2.22, O 2.24, O 2.25, O 2.25, O 2.31", "guest's_Bader_charge_e": 2.2, "cell's_moment_μB": 0, "atoms_within_3.6_Å_of_the_guest_xyz": "O 0.40 -2.06 0.34; O -0.98 1.17 1.51; O 0.19 1.99 -0.97; O -1.76 0.55 -1.27; O -1.80 -1.16 0.69; O 2.08 0.52 -0.70; O 1.29 -0.01 1.91; O 1.50 2.47 1.35; Ta 0.38 1.65 2.78; Ta -2.65 -0.04 2.04; Ta -1.58 2.60 -1.46; Ta 2.08 2.53 -0.91; O 1.19 -1.59 -2.90; Ta -1.63 -3.10 0.46; O -1.06 -0.47 3.37"}, "cell 3": {"from_its_crystal_eV": -7.21, "charge_correction_in_that_eV": 0.8, "film's_bonds_changed": "none", "neighbours_Å": "O 2.00, O 2.02, O 2.06, O 2.15, O 2.21, O 2.25, O 2.81", "guest's_Bader_charge_e": 2.13, "cell's_moment_μB": 0, "atoms_within_3.6_Å_of_the_guest_xyz": "O -0.54 -1.64 -1.00; O -0.21 1.04 1.72; O -1.01 0.99 -1.50; O 2.05 -0.55 0.30; O -1.82 -0.85 0.93; O 1.35 1.69 -0.65; O 1.26 -0.40 -2.48; O 0.06 -1.53 2.64; Ta -1.49 -0.12 2.72; Ta 0.56 1.64 -2.59; Ta 2.85 1.46 0.42; Ta -2.48 -2.23 -0.27; Ta 0.48 -2.24 -2.48; O 2.47 1.19 2.25"}}}}, "charges_with_no_value": {"0": "In r²SCAN an electron lies in the film, away from the guest, in most or all of the cells.", "+1": "In r²SCAN an electron lies in the film, away from the guest, in most or all of the cells.", "+2": "In r²SCAN an electron lies in the film, away from the guest, in most or all of the cells."}, "run_times": ["the guest's starting places, by geometry alone, 3 runs: 4 to 5 s each on 4 vCPUs (AMD EPYC 9755).", "relaxations with a learned potential, and not DFT, 24 runs (106 atoms): 3 to 16 s each on one shared H100.", "relaxations at each charge, in r²SCAN at the searches' cutoff, in our DFT code, 3 runs (106 atoms): 58 to 76 s each on one H100.", "relaxations at each charge, in r²SCAN at the searches' cutoff, in our DFT code, 4 runs (106 atoms): 3 to 292 s each on 4 vCPUs (AMD EPYC 9755).", "single points in r²SCAN, then r²SCAN+rVV10, then PBEsol, with the search for lower states, in our DFT code, 6 runs (105 to 106 atoms): 105 to 262 s each on 8 vCPUs (AMD EPYC, AMD EPYC 9755).", "single points in HSE06, then DD-PBE0, with the search for lower states, in our DFT code, 3 runs (105 atoms): 15 to 18 s each on one H200.", "relaxations of the film with the guest taken out, in r²SCAN at the searches' cutoff, in our DFT code, 4 runs (105 atoms): 73 to 216 s each on 4 vCPUs (AMD EPYC 9755).", "single points in HSE06, then DD-PBE0, with the search for lower states, in our DFT code, 3 runs (106 atoms): 17 to 18 s each on one H100.", "single points in r²SCAN, with the search for lower states, in our DFT code, 2 runs (105 atoms): 110 to 134 s each on 8 vCPUs (AMD EPYC 9755).", "the free atom in r²SCAN, in our DFT code (1 atoms): 70 s on 8 vCPUs (AMD EPYC).", "the free atom in r²SCAN+rVV10, in our DFT code (1 atoms): 98 s on 8 vCPUs (AMD EPYC).", "the free atom in PBEsol, in our DFT code (1 atoms): 54 s on 8 vCPUs (AMD EPYC).", "the free atom in HSE06, in our DFT code (1 atoms): 101 s on 8 vCPUs (AMD EPYC).", "the free atom in DD-PBE0, in our DFT code (1 atoms): 98 s on 8 vCPUs (AMD EPYC 9755).", "the guest's own crystal, relaxed in r²SCAN, in our DFT code (2 atoms): 36 s on 8 vCPUs (AMD EPYC).", "the guest's own crystal, relaxed in r²SCAN+rVV10, in our DFT code (2 atoms): 35 s on 8 vCPUs (AMD EPYC).", "the guest's own crystal, relaxed in PBEsol, in our DFT code (2 atoms): 18 s on 8 vCPUs (AMD EPYC)."]}